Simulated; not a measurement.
{"formula": "UZr2Se6", "space_group": "P-31m", "property": "refractive index and optical absorption", "method": {"name": "r²SCAN+rVV10 by independent particles, moved to HSE06's gap, without excitons, local fields, phonons or spin–orbit coupling", "program": "dft", "known_error": "We have no test on magnets, and in our tests on 54 other crystals with direct gaps over 1.2 eV, it missed the refractive index measured below the gap by 3% on average."}, "notes": ["Spin–orbit coupling, which is left out, splits a partly filled f shell, and may change the gap and this spectrum markedly.", "The onsets share the error of HSE06's gap. We have no test on such magnets, and in our tests on four magnetic dioxides of actinides HSE06 missed the measured gap by 0.3 eV on average.", "The remaining notes are on the crystal's structure and ground state.", "A partly filled 5f shell has several states in r²SCAN, and a calculation can end in one that is up to 0.1 eV per atom above the lowest, with another gap and another ranking of the magnetic orders.", "The ground state's moments on uranium are the spins alone, without the orbital moments that spin–orbit coupling brings. The real moments on uranium, and their order, may be quite different, or they may vanish.", "r²SCAN puts the filled 5f levels of uranium too high and the empty ones too low, so the real gap may be much wider than r²SCAN's.", "r²SCAN+rVV10 can choose the wrong magnetic order, or give one to a crystal that really has none."], "caution": "Some of these results are doubtful; see the notes after them.", "structure": {"cell": {"a": 6.794, "c": 6.157}, "sites": [["U", "1a", 0, 0, 0], ["Zr", "2c", "1/3", "2/3", 0], ["Se", "6k", 0.3464, 0, 0.2503]], "relaxed_in": "r²SCAN+rVV10", "starting_structure": "a calculated one from the Alexandria database"}, "values": {"refractive_index_at_long_wavelengths": 2.9, "electronic_permittivity": 8.43, "refractive_index_at_589_nm": 3.57, "refractive_index_at_589_nm_by_polarisation": {"across c": 3.93, "along c": 2.69}, "birefringence_at_long_wavelengths": 0.62, "birefringence_at_589_nm": 1.379, "abbe_number": null, "onset_of_direct_absorption_at_1_per_μm_eV": 1.8, "onset_above_band_gap_eV": 0.08, "onset_of_direct_absorption_at_10_per_μm_eV": 1.85, "direct_absorption_at_589_nm_per_μm": 5.7, "efficiency_of_an_ideal_solar_cell_0.5_μm_thick_by_direct_absorption_percent": 25.4}, "ground_state": {"method": "r²SCAN+rVV10", "program": "dft", "energy_above_hull_meV_per_atom": 35, "magnetic_order": "antiferromagnetic"}, "notes_on_the_results": {"notes": ["Every transition is moved up by 1.29 eV, which makes the least direct gap 1.80 eV, as in HSE06. The band gap in HSE06 is 1.72 eV, and without phonons nothing is absorbed between the two.", "The transition across r²SCAN+rVV10's least direct gap is weak: its Kane energy 2|p|²/m is 0.04 eV, as a mean over polarisations (0.06 across c and 0.00 along c). The first transition at that point whose mean Kane energy is 1 eV or more lies 2.96 eV higher. But absorption is strong just above that gap, so the transition across the least direct gap doesn't describe the edge.", "Some polarisation reaches 1 per μm at 1.80 eV, and at 2.65 eV all of them do, a spread of 0.85 eV. By axis, it is first reached at 1.80 eV across c and 2.64 eV along c.", "Up to 9 eV, the mean ε₂, smoothed by 0.1 eV, has peaks of 4.9 at 2.5 eV, 13 at 3.9 eV and 8.4 at 6.6 eV.", "Light of 589 nm lies above the direct gap, so the index there is the real part of a complex one, which we haven't tested and which can change fast with the wavelength. The mean index doesn't rise from 656 nm to 486, where it is 3.47 and 2.92, so it has no Abbe number.", "Sunlight (AM1.5G) offers 22.0 mA/cm² above the band gap of 1.72 eV, of which a film 500 nm thick on a mirror, with no reflection at its front, absorbs 19.5 by direct transitions. With only the radiative loss of a perfect absorber with that gap, a film's efficiency would be 25.4%. That is as uncertain as the absorption near the edge.", "The shift exceeds the gap that it corrects, so the strength of the absorption near the edge is uncertain. Where that absorption is strong, the index is uncertain too, even at long wavelengths. In a magnet one shift for all transitions is crude, and those within an ion's own shell, which colour many such crystals, are missing. Its magnetic order, with its orbitals, has less symmetry than the given structure, and so adds to any difference between polarisations. Domains, or warmth, would average that part out. Local fields would lower the index and the absorption most for light polarised perpendicular to its layers. In our tests on four layered semiconductors, that index less the one within the layers was 0.2 to 0.6 too high, so a large birefringence may be half the real one, and a small one many times too small or of the wrong sign. With uranium, spin–orbit coupling could lower the edge by anything from almost nothing to about 1.2 eV, and no value from this spectrum is corrected for that. If p, d or f levels of uranium form a band edge, spin–orbit coupling mixes them, which can brighten a weak or forbidden transition, though not one that parity forbids, and can shrink the spread between polarisations. r²SCAN+rVV10 misplaces the f levels of uranium, so the transitions from or to them are unreliable.", "The order of its spins splits polarisations that the given structure makes alike, so the spread of the onsets is unsure, and the birefringence may owe something to that order.", "The remaining notes are on the crystal's structure and ground state.", "A distortion to a lower symmetry strains the crystal by up to 0.4% and shifts atoms by up to 0.03 Å, which is averaged out in the structure that is given.", "The ground state's band edges weren't searched for again with spin–orbit coupling, so its gap with that may be too wide."]}, "run_times": {"this_property": ["HSE06 single point with band energies, 2 runs (18 atoms, 18 k-points, bands at 15 k-points, spin-polarised): 82 min to 2.0 h each on 16 vCPUs (Intel Xeon).", "PBEsol+U single point, with its SCF unconverged (18 atoms, 9 k-points, spin-polarised): 46 s on 4 vCPUs (AMD EPYC).", "PBEsol+U single point, 2 runs (18 atoms, 9 k-points, spin-polarised): 10 s to 5.2 min each on 4 vCPUs (AMD EPYC).", "PBEsol+U search for the lowest filling of the orbitals (18 atoms, 9 k-points, spin-polarised, light settings): 3.8 min on 4 vCPUs (AMD EPYC).", "r²SCAN+rVV10 single point with independent-particle optics, 2 runs (18 atoms, 72 k-points, spin-polarised): 31 min (1 k-point for the optics, 72 empty bands) and 2.3 h (132 empty bands, k·p interpolation between the k-points) on 16 vCPUs (Intel Xeon).", "Together these used 100 vCPU-hours."]}}